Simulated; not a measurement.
{"formula": "LuTaB4", "space_group": "Immm", "property": "orbital make-up of the electronic states", "method": {"name": "r²SCAN, with Löwdin's projections of the states", "program": "our DFT code", "known_error": "In our tests on 61 crystals, our DFT code and VASP agreed within 0.05 eV on a centre and 1 point on a share nine times in ten, but another choice of orbitals often changes a share by 10 to 60% of itself, and typically moves a centre by 0.1 eV, or by 0.3 for an early metal's d and 0.7 for a metal's p."}, "notes": ["Our DFT code projects the states on free atoms' orbitals, made orthogonal by Löwdin's method, and our own script averages over energy, so counts and shares are approximate.", "A shell's centre is the mean energy of the middle 80% of its filled states, over all its element's atoms, and its marks are the means around their 10% and 90% points. Its count includes its share of the bonds, so a formally empty shell has one too.", "Energies are from the Fermi level, and states are counted down to −12 eV, or −17 for Lu 5d, Ta 5d and B 2p. A shell may have gaps between its marks, so its centre is a mean and needn't be a level. Weight in a distant band can pull a mark far out, and the centre too.", "Densities of states are of both spins, and are converged to about 5%, except beside narrow peaks and in dips. Those at the Fermi level are averaged over about 0.1 eV, so beside a steep edge they take in its tail.", "The rest of the states lies in shells that aren't named, such as most elements' outer s, or in no orbital, as between the atoms. Most metals' empty p shells aren't projected on, so their neighbours' counts and shares take in part of that weight.", "The d shell of Lu is wide enough to take in part of the neighbours' states, so its weight in the filled states and at the Fermi level can be too high.", "r²SCAN puts Lu's filled 4f levels too high, so their centre is too shallow.", "These states are calculated without spin–orbit coupling, which would split Lu 4f and Ta 5d."], "values": {"filled_shells": {"Lu 5d": {"electrons_per_atom": 2.4, "centre_eV": -4.75, "lower_mark_eV": -11.0, "upper_mark_eV": -1.3}, "Lu 4f": {"electrons_per_atom": 13.9, "centre_eV": -4.13, "lower_mark_eV": -4.4, "upper_mark_eV": -3.9}, "Ta 5d": {"electrons_per_atom": 3.8, "centre_eV": -3.97, "lower_mark_eV": -9.1, "upper_mark_eV": -1.3}, "B 2p": {"electrons_per_atom": 2.5, "centre_eV": -5.2, "lower_mark_eV": -9.8, "upper_mark_eV": -2.5}}, "states_at_the_fermi_level_per_eV_per_atom": 0.12, "mean_states_per_eV_per_atom_in_ranges_from_the_fermi_level": {"−1.5 to 0 eV": 0.12, "−0.3 to 0 eV": 0.083, "0 to 0.3 eV": 0.14, "0 to 1.5 eV": 0.23}, "shares_at_the_fermi_level_percent": {"Ta 5d": 51, "B 2p": 26, "Lu 5d": 20, "Lu 4f": 1, "the rest": 2}, "states_at_the_fermi_level_per_eV_per_atom_of_its_element": {"Lu 5d": 0.14, "Lu 4f": 0.008, "Ta 5d": 0.36, "B 2p": 0.046}}, "structure": {"cell": {"a": 3.134, "b": 5.423, "c": 6.94}, "sites": [["Lu", "2a", 0, 0, 0], ["Ta", "2c", 0.5, 0.5, 0], ["B", "8l", 0, 0.3348, 0.2498]], "relaxed_in": "r²SCAN", "starting_structure": "a calculated one from the Alexandria database"}, "ground_state": {"method": "r²SCAN", "program": "our DFT code", "energy_above_hull_meV_per_atom": 23, "magnetic_order": "none"}, "notes_on_the_results": {"notes": ["Within 1.5 eV of the Fermi level the density of states, per eV and atom and averaged over about 0.1 eV, is highest (0.35) at +1.15 eV. Within 1.5 eV of the Fermi level it is lowest (0.065) at −0.30 eV.", "The remaining notes are on the crystal's structure and ground state.", "The crystal lies 23 meV per atom above another structure of this formula, one from our own calculations in space group P6/mmm."]}, "run_times": {"this_property": ["Our DFT code, r²SCAN single point with density of states (6 atoms, 13×13×13 k-mesh, 24×24×24 k-mesh for the density of states): 23 s on 16 vCPUs (Intel Xeon)."]}}